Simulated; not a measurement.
{"material": "amorphous SiO₂/largely crystalline HfO₂ with an oxide layer of 75% Ca and 25% In", "family": "dipole layers between amorphous silica and largely crystalline hafnia", "design": {"dopant": "In", "codopant": "Ca", "share": 75}, "added_cations_1e14_per_cm2": {"Ca": 5.44, "In": 1.81}, "method": "Learned potentials made this structure. NEP89 quenched the two films, and PET-MAD relaxed them, and then, with every mass set to 25 u, melted the middle of the stack at 5000 K, held it at 3200 K for 4.5 ps, cooled it to 1400 K in 9 ps and then to 100 K, and relaxed it. r²SCAN at 500 eV (PAW, Γ point, dipole correction) then relaxed it for up to 12 steps, towards 0.12 eV/Å. Atoms tagged 0 stayed where the potentials put them, and those tagged 2 moved as one body. The undoped stacks' and crystalline oxides' values were calculated beforehand in the DFT code, with the same PAW files. A threshold shift is the vacuum step of a blank, which is the same stack with a layer of HfO₂, less this stack's.", "check_against_measurements": "This method missed its check: for six elements, differences between mean shifts were 0.32 V off, where 0.25 was allowed and predicting no change gives 0.44. That supports a large change's direction, and not its size. The other quantities are unchecked. No measured shift was compared for Ca. No measured shift was compared for In.", "limits": "There is no silicon channel, gate metal or fixed charge, and the layer was put at the interface by hand. The potentials have no explicit long-range electrostatics. PET-MAD's energies favour large dipoles more than r²SCAN's do, so it probably exaggerates differences between layers. The slab's free faces can set its gap. The melt's height is fixed by an assumed volume for each oxide, which the added thickness mostly repeats.", "note": "This is one small glass. Its step scatters from glass to glass by 0.6 to 1.2 V, depending on the layer, so only the mean of many is a prediction. A state's shares are as the DFT code divides it among the atoms, and another division would give other shares.", "zero_of_the_shifts": "The blank only adds HfO₂ to HfO₂, which should shift nothing, yet its vacuum step lies 0.26 ± 0.05 V from that of the stack with no layer, for an unknown cause. So the zero of these shifts is unsure by about that much, and those from the blank were mostly more negative than the measured ones.", "threshold_shift_of_all_cells_V": {"mean": -0.703, "standard_error": 0.071, "cells": 127, "mean_from_the_stack_with_no_layer": -0.442}, "r2SCAN": {"vacuum_step_hafnia_less_silica_eV": -1.759, "slab_gap_eV": 2.742, "highest_filled_state_shares": {"O": 0.94, "Si": 0.04, "Hf": 0.0, "Ca": 0.03, "In": 0.0}, "lowest_empty_state_shares": {"O": 0.55, "Si": 0.02, "Hf": 0.1, "Ca": 0.07, "In": 0.27}, "threshold_shift_V": 0.733, "largest_force_left_eV_per_angstrom": 0.118, "dopants": {"Ca": {"effective_coordination_number": 4.31, "oxygen_bond_angstrom": 2.339, "share_of_its_oxygens_on_Si": 0.52, "share_of_its_oxygens_on_Hf": 0.48}, "In": {"effective_coordination_number": 4.82, "oxygen_bond_angstrom": 2.134, "share_of_its_oxygens_on_Si": 0.2, "share_of_its_oxygens_on_Hf": 0.8}}, "Si_O_Si_bridges": 44, "oxygens_on_one_Si": 8, "O_O_bonds": 0}, "structure_from_the_learned_potentials": {"cell_angstrom": [10.5, 10.5, 29.0], "elements": "O Si O Si O O O O O O Si O Si O O O O Si O Si O O O Si O O Si O O O O Si Si Si O O Si O Si O O O O O O O Si Si Si O Si O Si Si O Si O O O O Si O Si Si O O O O O O Si O O Hf O O O O O O O Hf O O Hf O O Hf Hf Hf Hf O O O O O Hf O O O O O Hf O Hf Hf Hf O Hf O Hf Hf O O O Hf O Hf Hf O O O O Hf O O O O O O Hf O O Hf O O Hf O O Hf Hf O O O O Ca O O Ca Ca O In O Ca O O O Ca In O Ca", "tags": "10001100010110110101101110011001111100011100111000100111100001000000010011211212221112221112221121211221212112211211211221221222211222112112221111111111111111111", "positions_angstrom": [[1.106, 3.94, 9.812], [8.499, 0.38, 6.655], [6.005, 5.307, 8.247], [9.253, 5.872, 7.19], [7.937, 1.631, 12.024], [7.002, 3.536, 10.091], [2.183, 1.842, 8.436], [8.112, 10.235, 8.098], [0.698, 2.908, 6.516], [6.33, 9.04, 9.673], [9.8, 2.844, 7.363], [9.527, 5.288, 10.602], [1.043, 2.326, 9.504], [5.594, 0.103, 7.629], [4.95, 5.187, 12.403], [3.756, 10.106, 11.942], [1.512, 9.627, 8.104], [6.767, 8.378, 11.084], [10.091, 1.973, 8.699], [9.119, 6.782, 10.097], [4.438, 4.074, 10.074], [7.318, 10.379, 5.643], [6.582, 1.042, 9.918], [4.467, 3.842, 11.693], [9.258, 0.174, 13.681], [7.854, 5.862, 6.358], [1.434, 7.113, 6.341], [3.024, 3.328, 12.196], [3.005, 8.261, 10.013], [1.994, 0.681, 6.075], [9.397, 4.352, 7.729], [0.64, 7.34, 12.164], [1.612, 2.585, 12.423], [0.472, 4.744, 11.092], [5.608, 7.829, 12.049], [7.692, 9.508, 11.889], [5.011, 2.874, 6.44], [5.503, 6.865, 6.14], [4.252, 7.87, 6.148], [7.664, 7.101, 10.683], [1.74, 8.49, 12.387], [1.058, 1.828, 11.062], [9.069, 6.907, 8.454], [4.816, 9.271, 5.432], [10.153, 7.829, 10.836], [1.419, 10.126, 10.48], [6.776, 2.2, 11.017], [2.5, 8.381, 8.496], [2.096, 2.129, 6.831], [8.59, 2.023, 6.633], [2.58, 9.348, 11.209], [5.71, 4.23, 5.859], [5.738, 3.947, 9.124], [5.242, 6.614, 13.152], [6.553, 6.498, 14.095], [7.789, 0.251, 13.003], [1.364, 6.0, 11.548], [1.685, 7.072, 7.96], [0.053, 6.23, 6.222], [9.991, 10.393, 6.349], [1.025, 9.971, 6.574], [5.518, 2.608, 11.971], [6.66, 10.376, 8.811], [6.28, 5.552, 6.646], [3.852, 8.416, 7.615], [5.303, 1.534, 5.558], [3.381, 3.003, 6.406], [5.571, 2.79, 7.985], [1.128, 8.597, 5.746], [0.408, 3.755, 12.441], [5.718, 0.02, 6.006], [2.946, 6.941, 5.655], [4.808, 8.476, 16.135], [7.86, 9.337, 18.137], [6.347, 9.207, 21.748], [8.106, 3.127, 15.863], [5.981, 8.372, 18.598], [6.344, 3.96, 21.75], [8.044, 2.562, 19.402], [8.097, 3.634, 23.56], [8.097, 8.885, 23.561], [4.595, 5.074, 22.043], [1.162, 3.218, 15.987], [8.038, 0.083, 19.897], [9.825, 1.308, 19.38], [9.846, 9.208, 21.745], [1.103, 1.192, 23.508], [8.095, 10.323, 22.035], [1.041, 3.848, 17.916], [2.924, 1.568, 19.452], [8.155, 3.792, 17.703], [9.849, 1.233, 21.554], [4.597, 1.192, 23.507], [2.843, 3.961, 21.75], [6.114, 3.022, 17.736], [6.394, 0.322, 17.708], [4.597, 10.322, 22.036], [2.641, 0.328, 17.752], [1.094, 3.632, 23.568], [9.784, 10.223, 17.952], [0.805, 7.72, 19.235], [6.346, 6.484, 21.558], [2.845, 7.738, 23.14], [8.1, 5.276, 19.973], [2.845, 2.485, 23.135], [4.556, 4.347, 17.967], [9.846, 2.487, 23.136], [4.261, 0.668, 15.75], [1.211, 9.338, 18.068], [1.091, 8.885, 23.562], [1.096, 5.072, 22.042], [9.821, 6.329, 19.458], [4.617, 5.71, 19.614], [2.848, 1.238, 21.548], [4.581, 2.762, 19.772], [2.615, 6.662, 19.421], [4.592, 3.632, 23.564], [6.584, 6.659, 19.442], [4.538, 9.713, 17.625], [9.849, 3.957, 21.749], [8.089, 1.195, 23.505], [1.076, 5.269, 19.951], [1.102, 6.444, 23.512], [1.095, 10.324, 22.035], [1.097, 0.07, 19.902], [2.85, 6.488, 21.556], [2.844, 9.212, 21.753], [9.845, 6.484, 21.558], [8.098, 6.444, 23.513], [9.863, 5.143, 17.819], [6.243, 1.612, 19.419], [6.344, 1.234, 21.549], [4.597, 8.881, 23.561], [6.347, 7.736, 23.14], [6.887, 5.623, 17.746], [9.882, 2.559, 17.78], [9.846, 7.74, 23.137], [7.928, 8.335, 16.419], [8.38, 7.762, 19.31], [6.344, 2.486, 23.133], [8.098, 5.074, 22.04], [4.596, 6.441, 23.517], [1.147, 2.578, 19.507], [4.569, 0.152, 19.724], [1.143, 8.586, 16.28], [9.754, 8.621, 14.983], [3.146, 8.317, 18.4], [6.557, 0.291, 13.988], [9.921, 2.506, 14.654], [6.321, 1.693, 15.747], [10.264, 7.166, 13.461], [6.291, 6.908, 16.059], [1.549, 1.726, 13.769], [4.566, 9.546, 13.865], [3.087, 2.931, 17.718], [3.96, 7.189, 13.904], [4.673, 5.433, 16.365], [2.957, 6.981, 15.859], [2.609, 1.801, 15.8], [2.486, 5.481, 17.84], [10.052, 10.278, 11.24]]}, "structure_after_r2SCAN": {"cell_angstrom": [10.5, 10.5, 29.0], "elements": "O Si O Si O O O O O O Si O Si O O O O Si O Si O O O Si O O Si O O O O Si Si Si O O Si O Si O O O O O O O Si Si Si O Si O Si Si O Si O O O O Si O Si Si O O O O O O Si O O Hf O O O O O O O Hf O O Hf O O Hf Hf Hf Hf O O O O O Hf O O O O O Hf O Hf Hf Hf O Hf O Hf Hf O O O Hf O Hf Hf O O O O Hf O O O O O O Hf O O Hf O O Hf O O Hf Hf O O O O Ca O O Ca Ca O In O Ca O O O Ca In O Ca", "tags": "10001100010110110101101110011001111100011100111000100111100001000000010011211212221112221112221121211221212112211211211221221222211222112112221111111111111111111", "positions_angstrom": [[1.134, 3.92, 9.764], [8.499, 0.38, 6.655], [6.005, 5.307, 8.247], [9.253, 5.872, 7.19], [7.809, 1.572, 12.091], [6.961, 3.507, 10.134], [2.183, 1.842, 8.436], [8.112, 10.235, 8.098], [0.698, 2.908, 6.516], [6.315, 8.982, 9.542], [9.8, 2.844, 7.363], [9.508, 5.271, 10.536], [1.022, 2.294, 9.482], [5.594, 0.103, 7.629], [4.755, 5.127, 12.34], [3.471, 10.352, 11.797], [1.512, 9.627, 8.104], [6.625, 8.287, 10.953], [10.091, 1.973, 8.699], [9.051, 6.76, 10.091], [4.388, 4.006, 10.028], [7.318, 10.379, 5.643], [6.54, 0.994, 9.956], [4.332, 3.765, 11.641], [8.948, -0.04, 13.691], [7.854, 5.862, 6.358], [1.434, 7.113, 6.341], [2.917, 3.227, 12.215], [2.93, 8.339, 10.03], [1.994, 0.681, 6.075], [9.397, 4.352, 7.729], [0.639, 7.316, 12.14], [1.443, 2.586, 12.374], [0.476, 4.77, 10.986], [5.333, 7.736, 11.698], [7.465, 9.408, 11.848], [5.011, 2.874, 6.44], [5.503, 6.865, 6.14], [4.252, 7.87, 6.148], [7.57, 7.018, 10.644], [1.585, 8.608, 12.338], [0.943, 1.816, 11.032], [9.069, 6.907, 8.454], [4.816, 9.271, 5.432], [10.001, 7.794, 10.96], [1.124, 10.104, 10.362], [6.689, 2.168, 11.04], [2.5, 8.381, 8.496], [2.096, 2.129, 6.831], [8.59, 2.023, 6.633], [2.363, 9.47, 11.102], [5.71, 4.23, 5.859], [5.738, 3.947, 9.124], [4.973, 6.644, 12.888], [6.266, 6.652, 13.863], [7.512, 0.128, 12.982], [1.371, 6.048, 11.396], [1.685, 7.072, 7.96], [0.053, 6.23, 6.222], [9.991, 10.393, 6.349], [1.025, 9.971, 6.574], [5.411, 2.567, 11.968], [6.66, 10.376, 8.811], [6.28, 5.552, 6.646], [3.852, 8.416, 7.615], [5.303, 1.534, 5.558], [3.381, 3.003, 6.406], [5.571, 2.79, 7.985], [1.128, 8.597, 5.746], [0.345, 3.833, 12.349], [5.718, 0.02, 6.006], [2.946, 6.941, 5.655], [4.082, 8.515, 15.847], [7.224, 9.483, 17.743], [5.679, 9.363, 21.337], [7.496, 3.287, 15.469], [5.336, 8.528, 18.224], [5.677, 4.117, 21.338], [7.415, 2.712, 18.992], [7.43, 3.79, 23.149], [7.429, 9.042, 23.15], [3.927, 5.231, 21.632], [0.61, 3.418, 15.63], [7.382, 0.241, 19.502], [9.185, 1.461, 18.965], [9.178, 9.365, 21.333], [0.436, 1.348, 23.097], [7.428, 10.48, 21.624], [0.399, 4.037, 17.528], [2.286, 1.746, 19.07], [7.512, 3.942, 17.306], [9.181, 1.39, 21.142], [3.93, 1.348, 23.096], [2.176, 4.118, 21.339], [5.48, 3.152, 17.334], [5.782, 0.457, 17.32], [3.93, 10.478, 21.624], [1.958, 0.507, 17.343], [0.426, 3.788, 23.157], [9.141, 10.373, 17.567], [0.132, 7.862, 18.848], [5.678, 6.641, 21.147], [2.178, 7.894, 22.728], [7.44, 5.423, 19.562], [2.178, 2.642, 22.724], [3.944, 4.518, 17.556], [9.179, 2.644, 22.725], [3.735, 0.746, 15.482], [0.565, 9.477, 17.71], [0.424, 9.042, 23.151], [0.428, 5.229, 21.631], [9.155, 6.484, 19.058], [3.95, 5.872, 19.215], [2.181, 1.395, 21.136], [3.956, 2.911, 19.4], [1.959, 6.826, 19.004], [3.924, 3.788, 23.152], [5.921, 6.823, 19.063], [3.898, 9.853, 17.263], [9.182, 4.114, 21.338], [7.421, 1.352, 23.094], [0.41, 5.411, 19.528], [0.434, 6.601, 23.1], [0.427, 10.481, 21.623], [0.439, 0.231, 19.511], [2.183, 6.644, 21.144], [2.177, 9.369, 21.342], [9.178, 6.64, 21.147], [7.43, 6.6, 23.102], [9.19, 5.319, 17.399], [5.612, 1.756, 19.012], [5.677, 1.391, 21.138], [3.93, 9.038, 23.15], [5.679, 7.892, 22.729], [6.143, 5.732, 17.391], [9.252, 2.717, 17.357], [9.179, 7.897, 22.726], [7.304, 8.375, 16.112], [7.715, 7.91, 18.938], [5.676, 2.643, 22.722], [7.43, 5.23, 21.629], [3.929, 6.598, 23.106], [0.5, 2.737, 19.102], [3.914, 0.316, 19.309], [0.53, 8.61, 15.988], [9.187, 8.343, 14.764], [2.486, 8.555, 18.166], [6.213, 0.225, 13.865], [9.395, 2.646, 14.423], [5.714, 1.868, 15.346], [10.512, 6.956, 13.553], [5.589, 7.024, 15.734], [1.158, 1.665, 13.644], [4.141, 9.614, 13.706], [2.466, 3.099, 17.375], [3.668, 7.239, 13.573], [4.014, 5.465, 15.887], [2.186, 6.959, 15.235], [2.044, 1.887, 15.577], [1.844, 5.671, 17.41], [9.914, 10.272, 11.408]]}, "run_times": ["melt and quench of 2 cells with the learned potential PET-MAD, 64 runs (161 atoms): 2,178 to 7,550 s each on 4 vCPUs (AMD EPYC, Intel Xeon).", "r²SCAN relaxation, 127 runs (161 atoms): 115 to 838 s each on 16 vCPUs (AMD EPYC, Intel Xeon).", "HSE06 single point, 4 runs (161 atoms): 594 to 730 s each on 16 vCPUs (AMD EPYC)."]}